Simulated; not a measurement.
{"formula": "YCuOSe", "space_group": "P4/nmm", "property": "effective masses", "method": {"name": "r²SCAN without spin–orbit coupling or phonons, as the bare bands' conductivity masses, averaged over each edge's carriers at 300 K", "program": "The DFT code and BoltzTraP2 26.3.1", "known_error": "In our tests against HSE06 with spin–orbit coupling, r²SCAN's mean masses were 8% off for the electrons of 12 semiconductors and 13% off for the holes of nine, which were mostly too light."}, "notes": ["A carrier's mass is the harmonic mean over directions.", "The distance to the next band is the least at one k-point, among the states within 0.1 eV of the edge.", "The remaining notes are on the crystal's structure and ground state.", "r²SCAN puts Cu's and Ag's filled d levels too high, so such a compound's gap is typically 0.6 to 1.1 eV too narrow, and can close."], "values": {"electron_mass_mₑ": 0.3, "electron_masses_by_direction_mₑ": {"in the ab plane": 0.26, "along c": 0.44}, "electron_density_of_states_mass_mₑ": 0.29, "effective_density_of_conduction_states_at_300_K_per_cm3": 4e+18, "conduction_bottom_at": "Γ", "distance_to_the_next_conduction_band_eV": 0.54, "hole_mass_mₑ": 0.88, "hole_masses_by_direction_mₑ": {"in the ab plane": 0.64, "along c": 3.1}, "hole_density_of_states_mass_mₑ": 2.6, "effective_density_of_valence_states_at_300_K_per_cm3": 1.1e+20, "valence_top_at": "Γ", "distance_to_the_next_valence_band_eV": 0.0}, "structure": {"origin_choice": 2, "cell": {"a": 3.871, "c": 8.739}, "sites": [["Y", "2c", 0.25, 0.25, 0.3723], ["Cu", "2a", 0.75, 0.25, 0], ["O", "2b", 0.75, 0.25, 0.5], ["Se", "2c", 0.25, 0.25, 0.8185]], "relaxed_in": "r²SCAN", "starting_structure": "a calculated one from the Materials Cloud three-dimensional crystals database, as copied in the data set Massive Atomic Diversity"}, "ground_state": {"method": "r²SCAN", "program": "dft", "energy_above_hull_meV_per_atom": 13, "magnetic_order": "none"}, "notes_on_the_results": {"notes": ["Two bands meet at the valence top."]}, "run_times": {"this_property": ["r²SCAN single point with band energies, 3 runs (8 atoms, 72 k-points): from 5 s (bands at 1 k-point) to 10 s (bands at 132 k-points) on 4 vCPUs, summing to 21 s.", "r²SCAN single point with band energies, 4 runs (8 atoms, 72 k-points): from 6 s (bands at 243 k-points) to 10 s (bands at 320 k-points) on 16 vCPUs, summing to 33 s.", "BoltzTraP2, band interpolation and Boltzmann transport (8 atoms, 3 bands, 649 irreducible k-points): 24 s on 4 vCPUs (AMD EPYC).", "Together these used 12 vCPU-minutes."]}}